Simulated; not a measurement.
{"formula": "TiTaFe2", "space_group": "P4/mmm", "property": "Bader charges", "method": {"name": "r²SCAN, with Bader's analysis of the density", "program": "our DFT code", "known_error": "In our tests on over 100 crystals, our DFT code's and VASP's mean charges of an element differed by 0.01 e in the median, and by about 0.3 e at most, in perchlorates, where our DFT code's match a calculation with all the electrons."}, "notes": ["A Bader charge is not an oxidation state: in a salt it's usually smaller, and in an alloy it also counts how the atoms share the space.", "Our own script averages the atoms' charges, and gives any maximum of the density on a bond between two like atoms of a non-metal or metalloid to those atoms.", "Electrons between the atoms, as in an electride, count as an atom's unless the density has a maximum there.", "The values leave out spin–orbit coupling.", "The remaining notes are on the crystal's structure and ground state.", "r²SCAN puts the magnetic metals Cr, Fe and Co too low in energy beside many of their compounds, so one that has been made can seem unstable, most of all where that element is among its competing phases.", "r²SCAN can give a metal moments that are too large, or that the real one lacks, and can choose the wrong order."], "caution": "The crystal's structure or ground state is in some doubt; see the notes after the results.", "values": {"mean_charges_e": {"Ti": 1.27, "Ta": 0.83, "Fe": -1.05}, "mean_basin_volumes_Å3": {"Ti": 10.0, "Ta": 14.5, "Fe": 15.3}}, "structure": {"cell": {"a": 3.021, "c": 6.039}, "sites": [["Ti", "1a", 0, 0, 0], ["Ta", "1b", 0, 0, 0.5], ["Fe", "2h", 0.5, 0.5, 0.2483]], "relaxed_in": "r²SCAN", "starting_structure": "a calculated one from the Alexandria database"}, "ground_state": {"method": "r²SCAN", "program": "our DFT code", "energy_above_hull_meV_per_atom": 35, "magnetic_order": "ferrimagnetic"}, "notes_on_the_results": {"notes": ["The remaining notes are on the crystal's structure and ground state.", "Another structure of this formula, one from the Materials Project in space group Fm-3m, lies 6 meV per atom below the crystal."]}, "run_times": {"this_property": ["Our DFT code, r²SCAN single point with Bader charges (4 atoms, 3,888 k-points, spin-polarised): 90 s on 4 vCPUs (Intel Xeon)."]}}